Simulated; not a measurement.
{"formula": "CoTi2S4", "space_group": "C2/m", "property": "relaxed structure and formation energy", "method": {"name": "r²SCAN", "program": "dft", "known_error": "On magnetic metals in our tests, it missed measured formation enthalpies by 0.08 eV per atom and volumes by 2% on average. Its competing phases and elements may have used any of our builds. Put on one zero, their energies agreed within 0.13 meV per atom in nine of ten, but about one magnetic run in fifty ended in another state."}, "notes": ["A learned potential took the relaxation's first steps, and DFT finished it. No distortion of lower symmetry was looked for, except any that an order of spins or orbitals brings, so the crystal may be unstable against one.", "The hull is built from a list of measured and predicted phases of these elements, in the same method. Most of those were relaxed by a learned potential and then loosely by DFT, which in a few left the potential's cell as it was.", "In our tests the cohesive energies of 22 transition metals missed by 0.4 eV per atom on average, and a compound carries its elements' errors in proportion.", "The states at the Fermi level are averaged over about 0.1 eV.", "A label such as S1 counts that element's sites, in the structure's order.", "Our list of phases has no other structure of this formula, so none was compared.", "Without a U, r²SCAN can turn an insulating sulfide or selenide with moments into a metal, as r²SCAN did GaV₄S₈ in our tests, though most such metals had no gap in HSE06 either.", "r²SCAN can give a metal moments that are too large, or that the real one lacks, and can choose the wrong order."], "values": {"formation_energy_eV_per_atom": -1.343, "energy_above_hull_meV_per_atom": 0, "cohesive_energy_eV_per_atom": 5.04, "band_gap_eV": 0.0, "states_at_fermi_level_per_eV_per_atom": 0.38, "unenhanced_sommerfeld_coefficient_mJ_per_K2_per_mol_of_atoms": 0.89, "density_g_per_cm3": 4.12, "volume_Å3_per_atom": 16.31, "magnetic_order": "antiferromagnetic", "kind_of_order_is_decided_in_this_method": true, "net_moment_μB_per_formula_unit": 0.0, "dimensions_of_bonding": 3, "is_polar": false, "nearest_neighbours_Å": {"Co–S": 2.36, "Ti–S": 2.42}, "neighbours": {"Co": "6 S (2 at 2.36 and 4 at 2.42 Å) and 2 Ti at 2.88 Å [CoS₆ octahedron]", "Ti": "6 S (3 at 2.42, 1 at 2.46 and 2 at 2.47 Å) and 1 Co at 2.88 Å [TiS₆ octahedron, angles 87 to 94°]", "S1": "1 Co at 2.36 Å and 3 Ti at 2.42 Å", "S2": "2 Co at 2.42 Å and 3 Ti (1 at 2.46 and 2 at 2.47 Å)"}, "shortest_distances_of_other_pairs_Å": {"Ti–Ti": 3.3, "Co–Co": 3.41}, "lowest_mixture_of_other_formulas": [{"formula": "CoTi3S6", "space_group": "R-3", "share_of_atoms": 0.952, "formation_energy_eV_per_atom": -1.406, "structure_is_from": "the Materials Project"}, {"formula": "Co", "share_of_atoms": 0.048}], "energy_above_that_mixture_meV_per_atom": -4}, "structure": {"cell": {"a": 12.762, "b": 3.414, "c": 5.906, "beta": 117.47}, "sites": [["Co", "2a", 0, 0, 0], ["Ti", "4i", 0.254, 0, 0.2432], ["S", "4i", 0.1195, 0, 0.7908], ["S", "4i", 0.375, 0, 0.7107]], "relaxed_in": "r²SCAN", "before_relaxation": {"source": "a calculated one from the Materials Project", "space_group": "C2/m", "cell": {"a": 12.752, "b": 3.425, "c": 5.924, "beta": 117.58}, "sites": [["Co", "2a", 0, 0, 0], ["Ti", "4i", 0.2543, 0, 0.2431], ["S", "4i", 0.1194, 0, 0.79], ["S", "4i", 0.3746, 0, 0.7103]]}}, "notes_on_the_results": {"notes": ["Through its 6 S, Co shares faces with 2 Ti, edges with 2 Co, and corners with 12 Ti. Through its 6 S, Ti shares a face with 1 Co, edges with 6 Ti, and corners with 6 Co.", "The formation energy is relative to ferromagnetic fcc Co (lower in r²SCAN than its usual form), ω-Ti (lower in r²SCAN than its usual form) and orthorhombic S₈.", "The relaxed crystal is itself among the listed phases, one from the Materials Project, and the Materials Project or the COD lists a sample in its space group."]}, "run_times": {"relaxation_and_ground_state": ["r²SCAN single point, 10 runs: from 8 s (7 atoms, 384 k-points, light settings) to 38 s (7 atoms, 972 k-points, spin-polarised) on 4 vCPUs, summing to 3.3 min.", "r²SCAN single point, 4 runs (spin-polarised): from 3 s (14 atoms, 240 k-points, light settings) to 6 s (28 atoms, 256 k-points) on one H100 GPU, summing to 16 s.", "r²SCAN single point, 5 runs (spin-polarised, light settings): from 17 s (14 atoms, 192 k-points) to 66 s (14 atoms, 240 k-points) on 16 vCPUs (Intel Xeon), summing to 2.6 min.", "r²SCAN relaxation, 2 runs (spin-polarised): 4 s (14 atoms, 180 k-points, 5 steps) and 4 s (7 atoms, 384 k-points, 7 steps) on one H100 GPU.", "r²SCAN relaxation (28 atoms, 90 k-points, spin-polarised, 5 steps): 30 s on 16 vCPUs (AMD EPYC).", "r²SCAN single point with band energies (14 atoms, 512 k-points, bands at 484 k-points, spin-polarised): 39 s on 16 vCPUs (AMD EPYC).", "Together these used 73 vCPU-minutes and 24 s of an H100."]}}